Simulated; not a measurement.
{"what": "the Sb 3d and C 1s XPS lines at a defect", "defect": "a dangling bond on Si, backed by three C", "passivant": "Sb in place of the Si", "place": "0.8 Å into the 4H-SiC from interface 1, the Si face, (0001), of 4H-SiC under SiO₂", "stack": "SiO₂ on the polar faces of 4H-SiC", "series": ["XPS lines: one dangling bond's passivants (at H183, a dangling bond on Si, backed by three C) in a stack of SiO₂ on the polar faces of 4H-SiC, by the passivant", "XPS lines: Sb in place of the Si on the dangling bonds in a stack of SiO₂ on the polar faces of 4H-SiC"], "model": "The clean cell has 282 atoms and is 11.1 × 11.1 Å in the plane. It repeats 15 Å of 4H-SiC and 11 Å of amorphous SiO₂, with no vacuum. In the plane the 4H-SiC has r²SCAN's lattice constant (a = 3.078 Å). The film is one small, fully bonded network of about 2.2 g/cm³, which stands in for the glass. Interface 1 has 11 Si–O bonds to the film, with one C adatom on three Si. Interface 2 has eight C–Si and three C–O bonds to the film. The cell is one of 48 networks that were annealed by switching bonds under a model of springs, with eight H atoms on chosen sorts of site. The learned potential PET-MAD relaxed the lowest, and r²SCAN chose among eight for a low energy, a clean gap, a small field in the channel and a usual density. The cell was aged until 47 anneals and pushes with PET-MAD proposed nothing that r²SCAN put 0.01 eV lower. r²SCAN then relaxed its atoms and its period. A real interface has many local structures, and this is only one.", "method": "XPS binding energies by ΔSCF in VASP 6.6.1, with plane waves to 420 eV and PAW potentials, in the screened hybrid HSE06, the meta-GGA r²SCAN and the GGA PBEsol, each self-consistent. A binding energy is the total energy with one core electron taken from one atom, less the ground state's, with the atoms held. The valence electrons relax about the hole. The hole is spherical and has no spin, and the other core electrons are frozen, so there are no multiplets, spin–orbit splittings, satellites or widths. The structures were relaxed beforehand in our DFT code's HSE06. The runs have the one k-point (¼, ¼, ¼). The electron leaves the cell, and the hole's periodic images are removed by this study's own solution of Komsa and Pasquarello's model, with the layers' calculated optical permittivities. That leaves a lone hole at its nearest interface, with the thick layer on each side going on for ever, and with any layer of under 8.5 Å between them as it is. No layer has free carriers. The defect has the lowest form that a search found near its site, from starts that were built by rule or proposed by learned potentials. It's named as it was built, and its bonds show what it became. Only a few of the added and near atoms have a hole. Most near ones were picked for a bond to an added atom or for the largest change of their potential in our DFT code, so they aren't typical. Each charge has the spin that a search for lower electronic states found in our DFT code, and keeps it with the hole. Of the charges that stayed at the defect, those given are up to three that HSE06 has lowest as the Fermi level crosses the gap of 4H-SiC, with the one at its top, and the neutral one of a bare O vacancy. None under −4 was tried, and those over +4 only for some impurities and added protons. The defect's own images are removed by that model too, with static permittivities, and its cell is lined up with the clean stack at the far atoms. The PAW files are C, H, O, Sb_d_GW and Si_GW. VASP's warning from BRMIX comes once, as a charged cell's run starts from neutral atoms' densities, and is harmless there. Where mixing didn't settle, a run went on by direct minimisation, and any error from FEXCP is that first try's.", "known_errors": "Against measurements, this study's HSE06 values (r²SCAN's at metals) were off on average by 0.32 eV (28.4%) in 55 shifts of atoms at interfaces or defects (with the right sign in 50 of the 51 of 0.3 eV or more), 0.33 eV (12.1%) in 16 shifts between layers (with the right sign in 16 of the 16 of 0.3 eV or more) and 0.42 eV (42% of a typical shift of 1 eV) in 38 lines counted from another element's or from a metal's Fermi level. Our marks are 25% with nine right signs in ten for each of the first two groups, and 0.5 eV for the third. By those, the first misses. Without GeO₂'s values, whose miss led us to change Ge's PAW file, the first group was 0.29 eV (26.6%) off, and the first misses. 49 more measured values have no calculated one. A measured peak's assignment to a bonding is itself often inferred, and some were measured on another shell, as Ga's and Ge's 3d. As a test of the frozen core, HSE06's shifts between gas molecules were set against all-electron ΔSCF in PySCF: Sb 3d was, in one shift, 0.10 eV (3%) too large; C 1s was, on average over 6 shifts, 0.09 eV (2%) off, mostly too large. In r²SCAN, a cell of twice the area moved six shifts in three clean stacks by up to 0.04 eV (4% of a shift of 1 eV), and a 4 × 4 mesh of k-points by up to 0.01. A shift between two layers includes this model's interface dipole. Its error can only be judged from the band offsets, which have the functional's own error too. In our DFT code's HSE06 its barrier for holes from 4H-SiC into amorphous SiO₂, at its (0001) face, is 0.64 eV (23%) under the median of 4 laboratories' measurements, which span 1.1 eV. Over this study's defects the size checks average 0.02, 0.03 and 0.07 eV at charges 0, ±1 and ±2 (about 9, 3 and 6% of the initial-state changes), though far-reaching forms have none. At ±3 and ±4, where few have one, the correction for the defect's images averages 0.4 eV (25%). No higher charge has one, so those are the least sure. ", "notes": ["An unpaired electron splits the lines of the atoms that it lies on, and the values are of the mean.", "No value is given where it wasn't run, as r²SCAN's hole had drawn electrons into an empty level. That is so in HSE06 for Sb283 in charge +1.", "No value is given where the hole pulls an empty level under the filled ones, and draws electrons into it, which sudden photoemission need not do. That is so in r²SCAN and PBEsol for Sb283 in charge +1, C153 in charge +1 and C156 in charge +1.", "No value is given where a run didn't converge or gave no result. That is so in HSE06 for C153 in charge +1 and C156 in charge +1."], "conventions": "A shift is positive where the binding energy is higher, and counts from a layer's mean line in the clean stack: C 1s from that of the 4H-SiC. A mean line is that of the layer's regular inner atoms, with their mean initial state and the mean screening of up to three of them. A shift's initial-state part is that of the core's Kohn–Sham level in the ground state, and its final-state part is the rest, which comes from how the hole is screened. Each binding energy is calculated as a difference from the same line in a gas, and put on an absolute scale by the measured C 1s at 290.91 eV in CH₄ (as given in Huang, J. Chem. Theory Comput., 20, 7990, 2024). A shift uses no measured value. The valence edge of 4H-SiC is its bulk's, at the layer's middle in the clean stack, in each functional's own bands, and a crystal's includes spin–orbit coupling. Its distance from this cell's last filled level is our DFT code's, with r²SCAN's for PBEsol. A measurement from the Fermi level is higher by that level's height over the edge. An IAO charge is an atom's charge in our DFT code's intrinsic atomic orbitals, in HSE06, without the hole. Atoms keep their numbers in the clean stack. A depth counts from the plane that divides two layers, which an interface's own atoms can lie on either side of. Interface 1 is the Si face, (0001), of 4H-SiC under SiO₂. Interface 2 is the C face, (000-1), of 4H-SiC under SiO₂. Added atoms follow the last. A change is an atom's binding energy with the defect, less its own in the clean stack. Places in Å count from the defect's centre, with z across the layers.", "mean_lines_of_the_clean_stack": [{"line": "C 1s", "layer": "4H-SiC", "inner_atoms": 60, "of_which_a_hole_counts_in_the_mean": 1, "shift_eV": "the zero", "C 1s binding energy from the valence edge of 4H-SiC, eV": {"HSE06": 281.51, "r²SCAN": 281.81, "PBEsol": 282.26}, "standard_deviation_of_their_initial_state_shifts_in_PBEsol_eV": 0.1, "slope_of_the_layer's_initial_state_shifts_along_z_in_PBEsol_eV_per_nm": -0.16, "part of the line that is screening by the other layers, in the continuum model, eV": 0.04}], "the_same_atoms_in_the_clean_stack": [{"atom": "C153", "place": "1.4 Å into the 4H-SiC from interface 1", "bonds_angstrom": {"Si179": 1.85, "Si171": 1.886, "Si138": 1.899, "Si178": 1.925}, "iao_charge": -1.05, "C 1s shift, eV": {"HSE06": 0.09, "r²SCAN": 0.09, "PBEsol": 0.08}, "parts_of_PBEsol's_shift_eV": {"initial_state": 0.0, "final_state": 0.08}}, {"atom": "C156", "place": "1.4 Å into the 4H-SiC from interface 1", "bonds_angstrom": {"Si172": 1.87, "Si141": 1.873, "Si174": 1.881, "Si171": 1.883}, "iao_charge": -1.09, "C 1s shift, eV": {"HSE06": -0.05, "r²SCAN": -0.04, "PBEsol": -0.05}, "parts_of_PBEsol's_shift_eV": {"initial_state": -0.21, "final_state": 0.16}}], "with_the_defect": [{"charge": "+1", "net_spin_moment_mu_B": 1, "hirshfeld_spins_in_dft's_HSE06": {"Sb283": 0.46}, "Fermi levels at which our DFT code's HSE06 has it lowest of the charges that stayed at the defect, in eV over the valence edge of 4H-SiC where that layer comes nearest, in a gap of 3.13 eV": [0.0, 0.36], "place": "0.5 Å into the 4H-SiC from interface 1", "new_bonds_angstrom": {"C153–Sb283": 2.09, "C155–Sb283": 2.1, "C156–Sb283": 2.09}, "atoms_with_a_hole": [{"atom": "Sb283", "which": "added", "place": "0.5 Å into the 4H-SiC from interface 1", "bonds_angstrom": {"C156": 2.093, "C153": 2.093, "C155": 2.105}, "bond_angles_degrees": [103, 106, 107], "iao_charge": 1.2}, {"atom": "C153", "which": "bonded to the added Sb", "place": "1.4 Å into the 4H-SiC from interface 1", "bonds_angstrom": {"Si179": 1.851, "Si178": 1.91, "Si138": 1.94, "Sb283": 2.093}, "iao_charge": -1.01}, {"atom": "C156", "which": "bonded to the added Sb", "place": "1.4 Å into the 4H-SiC from interface 1", "bonds_angstrom": {"Si172": 1.869, "Si174": 1.879, "Si141": 1.894, "Sb283": 2.093}, "iao_charge": -1.05}], "near_atoms_angstrom": {"Sb283": [0.0, 0.0, 0.0], "C156": [0.48, 1.85, -0.86], "C153": [-1.84, -0.57, -0.83], "C155": [1.45, -1.3, -0.8], "O264": [0.93, -0.28, 2.74], "O226": [0.55, -2.59, 1.49], "Si168": [0.84, -2.94, -0.11], "O241": [1.89, 1.91, 1.5], "Si174": [2.17, 2.2, -0.11], "Si179": [-3.0, 0.76, -0.29], "Si172": [-0.84, 3.03, -0.27], "Si140": [1.34, -1.23, -2.72], "Si138": [-1.69, -0.51, -2.76], "Si141": [0.46, 1.74, -2.75], "Si173": [3.19, -0.77, -0.23], "Si178": [-2.37, -2.33, -0.29], "O277": [-3.01, 0.88, 1.33]}, "PBEsol's initial-state changes of the near atoms' lines, with no hole, eV": {"C156 1s": 1.01, "C153 1s": 1.11, "C155 1s": 0.97, "O264 1s": 0.89, "O226 1s": 0.59, "Si168 2p": 0.47, "O241 1s": 0.56, "Si174 2p": 0.43, "Si179 2p": 0.43, "Si172 2p": 0.4, "Si140 2p": 0.49, "Si138 2p": 0.57, "Si141 2p": 0.51, "Si173 2p": 0.37, "Si178 2p": 0.39, "O277 1s": 0.48}}, {"charge": "0", "net_spin_moment_mu_B": 0, "Fermi levels at which our DFT code's HSE06 has it lowest of the charges that stayed at the defect, in eV over the valence edge of 4H-SiC where that layer comes nearest, in a gap of 3.13 eV": [0.37, 3.13], "place": "0.3 Å into the 4H-SiC from interface 1", "new_bonds_angstrom": {"C153–Sb283": 2.14, "C155–Sb283": 2.19, "C156–Sb283": 2.16}, "atoms_with_a_hole": [{"atom": "Sb283", "which": "added", "place": "0.3 Å into the 4H-SiC from interface 1", "bonds_angstrom": {"C153": 2.143, "C156": 2.158, "C155": 2.19}, "bond_angles_degrees": [96, 100, 100], "iao_charge": 0.84, "Sb 3d binding energy from the valence edge of 4H-SiC, less that of gaseous SbH₃ from the vacuum, eV": {"HSE06": -8.47, "r²SCAN": -8.11, "PBEsol": -7.9}}, {"atom": "C153", "which": "bonded to the added Sb", "place": "1.4 Å into the 4H-SiC from interface 1", "bonds_angstrom": {"Si179": 1.836, "Si138": 1.881, "Si178": 1.899, "Sb283": 2.143}, "iao_charge": -1.04, "C 1s shift, eV": {"HSE06": -0.05, "r²SCAN": -0.06, "PBEsol": -0.04}, "parts_of_PBEsol's_shift_eV": {"initial_state": 0.07, "final_state": -0.11}, "change_eV": {"HSE06": -0.14, "r²SCAN": -0.15, "PBEsol": -0.12}, "parts_of_PBEsol's_change_eV": {"initial_state": 0.07, "final_state": -0.19}}, {"atom": "C156", "which": "bonded to the added Sb", "place": "1.4 Å into the 4H-SiC from interface 1", "bonds_angstrom": {"Si172": 1.853, "Si141": 1.859, "Si174": 1.865, "Sb283": 2.158}, "iao_charge": -1.07, "C 1s shift, eV": {"HSE06": -0.17, "r²SCAN": -0.18, "PBEsol": -0.16}, "parts_of_PBEsol's_shift_eV": {"initial_state": -0.12, "final_state": -0.04}, "change_eV": {"HSE06": -0.12, "r²SCAN": -0.13, "PBEsol": -0.11}, "parts_of_PBEsol's_change_eV": {"initial_state": 0.09, "final_state": -0.2}}], "near_atoms_angstrom": {"Sb283": [0.0, 0.0, 0.0], "C153": [-1.77, -0.57, -1.06], "C156": [0.52, 1.81, -1.05], "C155": [1.47, -1.29, -0.99], "O264": [1.1, -0.34, 2.76], "O226": [0.66, -2.62, 1.32], "O241": [1.96, 1.87, 1.31], "Si168": [0.9, -2.92, -0.3], "Si179": [-2.94, 0.74, -0.52], "Si174": [2.19, 2.17, -0.31], "Si172": [-0.77, 3.01, -0.47], "O277": [-2.97, 0.86, 1.12], "Si178": [-2.31, -2.3, -0.5], "Si173": [3.2, -0.8, -0.43], "Si138": [-1.64, -0.52, -2.94], "Si141": [0.51, 1.72, -2.91], "Si140": [1.38, -1.23, -2.88]}, "PBEsol's initial-state changes of the near atoms' lines, with no hole, eV": {"C153 1s": 0.07, "C156 1s": 0.09, "C155 1s": 0.07, "O264 1s": 0.1, "O226 1s": 0.1, "O241 1s": 0.11, "Si168 2p": -0.01, "Si179 2p": -0.05, "Si174 2p": -0.04, "Si172 2p": -0.06, "O277 1s": 0.04, "Si178 2p": -0.08, "Si173 2p": -0.07, "Si138 2p": -0.05, "Si141 2p": -0.05, "Si140 2p": -0.07}}], "agreement_of_the_functionals_on_the_changes": {"margin": 0.1, "all methods": {"on_each_atom's_sign": {"agree": 2, "disagree": 0}, "on_each_pair's_order": {"agree": 0, "disagree": 0, "too_close_to_tell": 1}}, "r²SCAN against HSE06": {"on_each_atom's_sign": {"agree": 2, "disagree": 0}, "on_each_pair's_order": {"agree": 0, "disagree": 0, "too_close_to_tell": 1}, "mean_difference": -0.01, "mean_absolute_difference_as_percent_of_the_mean_size": 7.7, "mean_absolute_difference_in_changes_between_atoms_as_percent_of_their_mean_size": null}, "PBEsol against HSE06": {"on_each_atom's_sign": {"agree": 2, "disagree": 0}, "on_each_pair's_order": {"agree": 0, "disagree": 0, "too_close_to_tell": 1}, "mean_difference": 0.015, "mean_absolute_difference_as_percent_of_the_mean_size": 11.5, "mean_absolute_difference_in_changes_between_atoms_as_percent_of_their_mean_size": null}}, "median minutes for one hole on 32 CPUs, with each functional starting from the last one's orbitals": {"PBEsol": 2.8, "r²SCAN": 11.2, "HSE06": 23.4}, "run_times": ["single points of the ground state in VASP, in PBEsol, then r²SCAN, then HSE06, 3 runs (281 to 282 atoms): 1,246 to 6,610 s each on 32 vCPUs (Intel Xeon).", "single points with a core hole in VASP, in PBEsol, then r²SCAN, then HSE06, 8 runs (281 to 282 atoms): 1,084 to 15,997 s each on 32 vCPUs (AMD EPYC, Intel Xeon).", "single points with a core hole in VASP, in PBEsol, then r²SCAN (281 atoms): 1,733 s on 32 vCPUs (AMD EPYC)."]}